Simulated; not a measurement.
{"formula": "ScRu2B3", "space_group": "Cmcm", "property": "optical response and colour of a metal", "method": {"name": "r²SCAN", "program": "dft", "known_error": "In our tests on 21 metals, its reflectance near 633 nm missed the measured one by 4 percentage points in the median, but by 19 to 28 in copper, TiN and AuAl₂, and in an earlier test by 38 in VN."}, "notes": ["The spectrum is that of independent particles, without local fields or spin–orbit coupling. The free electrons' damping isn't calculated, but taken as 0.1 eV. The transitions between bands are smeared by 0.1 eV, and their lifetimes, which would smooth peaks and dips, are left out.", "A reflectance is a flat surface's at normal incidence, and the colour is that of its mirror reflection in daylight. They and ε are means over polarisations. The film is free-standing and has that mean ε, and the sunlight is AM1.5G. The sphere is far smaller than the wavelength, and a value for a range is a mean over photon energy. The dip is the lowest clear local minimum from 390 to 750 nm, and its place is only rough.", "These are the figures of the magnetic order that is given, and can change much with that order. The plasma energy and colour can be far off if the moments are false.", "The lowest plasmon is taken as the first energy at which ε₁ rises through zero with an ε₂ under 2, or under 5 if that zero is sharp. The strongest peak of energy loss can lie far higher. Over 8 eV ε₁ often grazes zero, so the plasmon can be many eV wide, and another zero could have counted. Its energy hasn't been tested against measurement."], "caution": "The crystal's structure or ground state is in some doubt; see the notes after the results.", "structure": {"cell": {"a": 3.011, "b": 15.366, "c": 5.462}, "sites": [["Sc", "4c", 0, 0.3738, 0.25], ["Ru", "4a", 0, 0, 0], ["Ru", "4c", 0, 0.162, 0.25], ["B", "4c", 0, 0.5501, 0.25], ["B", "8f", 0, 0.2441, 0.593]], "relaxed_in": "r²SCAN", "starting_structure": "a calculated one from the Open Quantum Materials Database"}, "values": {"unscreened_plasma_energy_of_free_electrons_eV": 2.27, "least_unscreened_plasma_energy_over_polarisations_eV": 1.62, "polarisation_of_plasmon_and_onset": "along c", "lowest_plasmon_eV": 23.84, "interband_onset_eV": null, "reflectance_percent": {"450 nm": 53, "550 nm": 53, "633 nm": 50, "650 nm": 49}, "permittivity_at_633_nm": {"ε1": 20, "ε2": 22}, "dip_in_reflectance": {"wavelength_nm": 680, "reflectance_percent": 49}, "interband_ε2": {"0.5 eV": 12, "0.75 eV": 18, "1 eV": 24, "1.25 eV": 21, "1.5 eV": 20, "2 eV": 23, "3 eV": 24, "5 eV": 10}, "colour_CIELAB": {"L*": 78, "a*": -2, "b*": 0, "C*": 2}, "sunlight_absorbed_by_an_opaque_piece_percent": 48, "daylight_through_a_10_nm_film_percent": 15, "width_of_hyperbolic_range_eV": 0.04, "absorption_of_a_small_sphere_in_water_um2_per_um3": {"400 to 700 nm": 8.0, "700 to 1350 nm": 3.2}, "mean_interband_ε2_from_800_to_2500_nm": 20}, "ground_state": {"method": "r²SCAN", "program": "dft", "energy_above_hull_meV_per_atom": 13, "magnetic_order": "ferromagnetic", "kind_of_order_is_decided_in_this_method": false}, "notes_on_the_results": {"notes": ["The free electrons' plasma energy is 2.27 eV (1.9 along a, 1.6 along b and 3.0 along c). The plasmon is given for light polarised along c, where the crystal conducts best. That polarisation's ε₁ first rises through zero at 0.46 eV, but with an ε₂ of 20 that is too damped to count as a plasmon. The lowest zero that is sharp, or has little loss, is the plasmon at 23.84 eV.", "Up to 8 eV, the mean ε₂ of the transitions between bands has local peaks of 23 at 1.0 eV and 29 at 2.4 eV. For light polarised along c, the ε₂ of the transitions between bands is already over 1 at 0.3 eV, the lowest energy that is looked at, so no onset is given. A clear window, in which it stays under 1 just above the plasmon, is looked for only where the plasmon lies under 5 eV.", "At 633 nm, by axis, ε is 16 + 14i along a, 30 + 28i along b and 15 + 23i along c. Depending on the polarisation, it reflects 44% along a, 56% along b and 51% along c, a contrast of 12 points.", "The absorption of a small sphere of it in water has no strong, clear peak between 0.5 and 5 eV, but rises to 46 μm² per μm³ by 5 eV. The sphere's plasmon needs ε₁ near −3.5 and a small ε₂.", "From 4.84 eV to 7.62 eV, ε₁ is negative for one polarisation and positive for another, and that is the widest of several such stretches. But to count as hyperbolic it has to be larger in size than ε₂ in both, and no such range is 0.05 eV wide. Within that stretch it comes nearest at 6.96 eV, where ε is −2.2 + 6.9i along a, 0.12 + 7.5i along b and 2.7 + 7.2i along c.", "The remaining notes are on the crystal's structure and ground state.", "The magnetic order is undecided, since the lowest states are too close to rank with confidence. DFT often gives a metal weak moments that the real one lacks, so this one's may not be real."]}, "run_times": {"this_property": ["r²SCAN single point with independent-particle optics (12 atoms, 864 k-points, 73 empty bands, spin-polarised): 23 min on 16 vCPUs (AMD EPYC)."]}}